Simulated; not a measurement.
{"formula": "Hf2TaFe3", "space_group": "P4/mmm", "property": "orbital make-up of the electronic states", "method": {"name": "r²SCAN, with Löwdin's projections of the states", "program": "our DFT code", "known_error": "In our tests on 61 crystals, our DFT code and VASP agreed within 0.05 eV on a centre and 1 point on a share nine times in ten, but another choice of orbitals often changes a share by 10 to 60% of itself, and typically moves a centre by 0.1 eV, or by 0.3 for an early metal's d and 0.7 for a metal's p."}, "notes": ["Our DFT code projects the states on free atoms' orbitals, made orthogonal by Löwdin's method, and our own script averages over energy, so counts and shares are approximate.", "A shell's centre is the mean energy of the middle 80% of its filled states, over all its element's atoms, and its marks are the means around their 10% and 90% points. Its count includes its share of the bonds, so a formally empty shell has one too.", "Energies are from the Fermi level, and states are counted down to −12 eV, or −17 for Hf 5d and Ta 5d. A shell may have gaps between its marks, so its centre is a mean and needn't be a level. Weight in a distant band can pull a mark far out, and the centre too.", "Densities of states are of both spins, and are converged to about 5%, except beside narrow peaks and in dips. Those at the Fermi level are averaged over about 0.1 eV, so beside a steep edge they take in its tail.", "The rest of the states lies in shells that aren't named, such as most elements' outer s, or in no orbital, as between the atoms. Most metals' empty p shells aren't projected on, so their neighbours' counts and shares take in part of that weight.", "These states are calculated without spin–orbit coupling, which would split Hf 5d and Ta 5d.", "The remaining notes are on the crystal's structure and ground state.", "r²SCAN puts the magnetic metals Cr, Fe and Co too low in energy beside many of their compounds, so one that has been made can seem unstable, most of all where that element is among its competing phases.", "r²SCAN can give a metal moments that are too large, or that the real one lacks, and can choose the wrong order."], "caution": "The crystal's structure or ground state is in some doubt; see the notes after the results.", "values": {"filled_shells": {"Hf 5d": {"electrons_per_atom": 3.2, "centre_eV": -2.48, "lower_mark_eV": -4.3, "upper_mark_eV": -1.0}, "Ta 5d": {"electrons_per_atom": 4.0, "centre_eV": -2.82, "lower_mark_eV": -4.6, "upper_mark_eV": -1.0}, "Fe 3d": {"electrons_per_atom": 6.9, "centre_eV": -1.88, "lower_mark_eV": -3.5, "upper_mark_eV": -0.8}}, "states_at_the_fermi_level_per_eV_per_atom": 0.48, "mean_states_per_eV_per_atom_in_ranges_from_the_fermi_level": {"−1.5 to 0 eV": 1.21, "−0.3 to 0 eV": 0.4, "0 to 0.3 eV": 0.6, "0 to 1.5 eV": 0.68}, "shares_at_the_fermi_level_percent": {"Fe 3d": 41, "Hf 5d": 22, "Ta 5d": 19, "the rest": 18}, "states_at_the_fermi_level_per_eV_per_atom_of_its_element": {"Hf 5d": 0.32, "Ta 5d": 0.53, "Fe 3d": 0.39}}, "structure": {"cell": {"a": 3.096, "c": 9.44}, "sites": [["Hf", "2g", 0, 0, 0.3328], ["Ta", "1a", 0, 0, 0], ["Fe", "1d", 0.5, 0.5, 0.5], ["Fe", "2h", 0.5, 0.5, 0.156]], "relaxed_in": "r²SCAN", "starting_structure": "a calculated one from the Alexandria database"}, "ground_state": {"method": "r²SCAN", "program": "our DFT code", "energy_above_hull_meV_per_atom": 87, "magnetic_order": "antiferromagnetic"}, "notes_on_the_results": {"notes": ["Within 1.5 eV of the Fermi level the density of states, per eV and atom and averaged over about 0.1 eV, is highest (2.54) at the lower end of that range. Within 1.5 eV of the Fermi level it is lowest (0.40) at −0.25 eV.", "The remaining notes are on the crystal's structure and ground state.", "In its magnetic order, a distortion strains the crystal by up to 1.0%, which is averaged out in the structure that is given."]}, "run_times": {"this_property": ["Our DFT code, r²SCAN single point with density of states (12 atoms, 264 k-points, 1,617-point k-mesh for the density of states, spin-polarised): 2.7 min on 16 vCPUs (Intel Xeon)."]}}